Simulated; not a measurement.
{"step": "AlCl3F* → AlCl2F* + Cl*", "face": "D0₂₃-ZrAl₃(110)", "about": "Part of a network of reactions for the thermal atomic layer deposition of ZrAl3 on itself. The slab was cut from the crystal at rev-vdW-DF2's lattice (a = 4.007, c = 17.296 Å), and is 8.6 Å thick, with its lowest 57% of atoms held and Al outermost. In rev-vdW-DF2 it had the lowest surface energy of 26 endings of 5 low-index faces that aren't polar, each in its smallest cell, at chemical potentials midway between those of the film's equilibria with its two neighbouring solids. In rev-vdW-DF2's tests of this slab with Cl, CO and an adatom, a finer k-mesh than the energies' moved an energy of adsorption by up to 0.03 eV (1.9%), a wider cell (where the site was the same) by 0.01 eV (0.7%), and more held layers by 0.05 eV (3.6%), where the percentages are of those energies' mean size. The film is taken to be this form of the crystal, though it may grow in another, or be amorphous.", "method": "Plane-wave PAW DFT in our DFT code. rev-vdW-DF2 made the structures and vibrations, from starts that learned potentials proposed, and r²SCAN+rVV10, optB88-vdW and RPBE are single points on those structures. optB88-vdW is close kin to rev-vdW-DF2, so their agreement shows little, and RPBE has no dispersion, so it binds large fragments too weakly. A star marks what is adsorbed. Each fragment is alone in its cell on a clean face, where a film that grows is crowded and rough. Energies are electronic, with no zero-point energy unless they say so. The slab is Al66Zr18, with its lowest 48 atoms held, in a cell of 1.47 nm² by 25 Å, with a dipole correction. Its k-mesh is 2×2 shifted for structures and 3×3 shifted for energies, which are extrapolated from a Gaussian smearing of 0.2 eV. Each energy had a search for lower electronic states. rev-vdW-DF2's also tested for a magnet, and the other methods have spin only where it found one. Wavenumbers are with the slab held still, so by the reduced mass the stretch of a bond to one of its atoms is too low, by up to about half where that atom is much the lighter. Reactants and products are each at their lowest found, and apart, from runs that aren't among those timed here. Atoms count as bonded within 1.22 times the sum of their covalent radii plus 0.1 Å, and hollows of different stacking aren't told apart.", "search": "The learned potential PET-MAD began 18 scans and 40 guesses with the bonds half made, and refined the lowest, which it also tried at 24 other places. Another learned potential climbed from 32 copies of the lowest tops. DFT tried 4 of the lowest paths, and a lower one may exist. Moves between sites and conformers are taken to be faster than the step. One calculator jumped between all these structures, which is the likely cause of any warning on its trajectory's energy.", "known_errors": ["Against 15 barriers of small molecules on Ru, Rh, Ir and NiAl, derived from measurements (three are those of functionals that match molecular beams, one of them RPBE), the mean absolute error was 0.41 eV (46% of the mean size) in rev-vdW-DF2, 0.50 (55%) in r²SCAN+rVV10, 0.35 (39%) in optB88-vdW and 0.16 (18%) in RPBE. On average rev-vdW-DF2 put the 7 from the gas 0.56 eV (77%) too low, the 5 splittings on the surface 0.29 eV (31%) too low and the 3 recombinations 0.28 eV (22%) too high. In rev-vdW-DF2, 29 differences between them of over 0.2 eV (0.87 on average) were 58% off, and 86% had the right sign. So rev-vdW-DF2 missed our pass mark (0.2 eV and 25%, with differences under 50% off and 85% right in sign). RPBE met it. Trends between faces are barely tested. No measured case had a halogen, a precursor or a large ligand, or was on Mo or a silicide.", "In all 26 whole reactions that were checked against tabulated enthalpies (of metal halides, carbonyls and RuO₄), all four methods put the way from the gaseous precursor to the film too far uphill, by a mean 1.6 to 1.9 eV a molecule (47% to 57% of the mean size). Their spread doesn't show this error, and how it's shared among the steps is unknown.", "A random 162 steps were searched again on PET-MAD alone, about three times as hard and from another seed. In rev-vdW-DF2 its top was over 0.1 eV lower (about 14% of a typical barrier) in 24, and that much higher in 11. Only 10 of the lower ones were converged saddles that lead to the products, and those were at most 0.5 eV lower.", "As a test of the program alone, VASP made r²SCAN+rVV10 single points on the same structures for 1099 steps of smaller fragments without spin. Its barriers differed from our DFT code's by a mean 0.004 eV (0.6% of their mean size), and by at most 0.03."], "outcome": "On the lowest proposed path DFT found no saddle, and its start relaxed straight to the products. The top is no stationary point: DFT relaxed it with its reacting coordinates held where PET-MAD's path was highest, and with springs on any other bond within the adsorbate that was about to part.", "top_above_the_reactants_eV": {"rev-vdW-DF2": -0.09, "r²SCAN+rVV10": -0.09, "optB88-vdW": -0.09, "RPBE": -0.1, "range": "0.01 eV, of values near zero (0.00 eV without RPBE)"}, "reaction_energy_eV": {"rev-vdW-DF2": -0.46, "r²SCAN+rVV10": -0.47, "optB88-vdW": -0.45, "RPBE": -0.59, "range": "0.14 eV, 28% of their mean size (0.02 eV without RPBE)", "signs": "agree"}, "rates": {"about": "By transition-state theory, at kT/h over the highest in free energy of the top and the two sides, with no tunnelling, diffusion or count of equivalent paths. Where two fragments meet, a constant is per site, and is to be multiplied by both coverages. The adsorbate's atoms vibrate harmonically on a rigid slab, with imaginary modes and those under 50 cm⁻¹ raised to that, which understates the entropy of what is loosely bound.", "°C": [200, 300, 400], "forward": {"rev-vdW-DF2_zero_point_change_to_the_top_eV": 0.0, "rev-vdW-DF2_prefactor_over_the_top_at_300_°C_per_s": "2.5e+12", "log10_rate_constant_per_s": {"rev-vdW-DF2": [13.0, 13.1, 13.1], "r²SCAN+rVV10": [13.0, 13.1, 13.1], "optB88-vdW": [13.0, 13.1, 13.1], "RPBE": [13.0, 13.1, 13.1], "range": [0.0, 0.0, 0.0], "range_without_RPBE": [0.0, 0.0, 0.0]}}, "backward": {"rev-vdW-DF2_zero_point_change_to_the_top_eV": 0.0, "rev-vdW-DF2_prefactor_over_the_top_at_300_°C_per_s": "8.4e+11", "log10_rate_constant_per_s": {"rev-vdW-DF2": [7.6, 8.5, 9.1], "r²SCAN+rVV10": [7.5, 8.5, 9.1], "optB88-vdW": [7.7, 8.7, 9.2], "RPBE": [6.3, 7.4, 8.3], "range": [1.4, 1.3, 0.9], "range_without_RPBE": [0.2, 0.2, 0.1]}}}, "in_rev-vdW-DF2": {"apart": {"AlCl3F*": "Al to 4 Al and 1 Zr; Cl to 1 Al (×3); F to 1 Al", "AlCl2F*": "Al to 3 Al and 1 Zr; Cl to 1 Al (×2); F to 1 Al", "Cl*": "Cl to 2 Al"}, "along_the_path": {"top": {"eV_against_the_top_on_the_structures_mesh": 0.0, "parting_Al1–Cl2_Å": 2.75, "bonded": "Al to 4 Al and 1 Zr; Cl to 1 Al (×3); F to 1 Al"}, "after": {"eV_against_the_top_on_the_structures_mesh": -0.39, "parting_Al1–Cl2_Å": 3.92, "bonded": "Al to 4 Al and 1 Zr; Cl to 2 Al; Cl to 1 Al (×2); F to 1 Al"}}, "at_the_top": {"bonds_to_the_slab_Å": {"Al1–Zr(s)": [2.85], "Al1–Al(s)": [2.88, 2.92, 2.95, 3.0], "Cl2–Al(s)": [2.25], "Cl3–Al(s)": [2.46], "Cl4–Al(s)": [2.46], "F5–Al(s)": [1.86]}, "own_bonds_Å": {"Al1–Cl2": 2.75, "Al1–Cl3": 2.32, "Al1–Cl4": 2.31, "Al1–F5": 1.89}, "bader_charge_e": -2.06, "bader_charges_e": {"Al1": 1.43, "Cl2": -0.84, "Cl3": -0.84, "Cl4": -0.84, "F5": -0.96}, "work_function_eV": {"clean": 4.21, "with_it": 4.67}, "d_band_centre_of_the_bonded_atoms_when_clean_eV": 1.24, "largest_move_of_a_slab_atom_Å": 0.15, "wavenumbers_cm-1": "43i 62 85 98 137 140 143 174 189 231 256 311 343 371 416", "structure_Å": "Al1 0.00 0.00 1.34; Cl2 -0.02 2.60 2.25; Cl3 -2.05 0.03 2.41; Cl4 2.13 0.01 2.22; F5 0.08 -1.88 1.56; Zr(s) -0.11 0.23 -1.50; Al(s) -0.60 2.66 0.07; Al(s) -2.56 0.64 0.08; Al(s) 2.51 -0.26 -0.19; Al(s) 0.42 -2.41 -0.19"}}, "notes": ["Another path has a saddle in rev-vdW-DF2, at +0.14 eV from this top.", "In rev-vdW-DF2, r²SCAN+rVV10, optB88-vdW, RPBE the top lies below the reactants or the products, so the barrier is only the rise to the higher of those."], "run_times": ["a search for a fragment's poses with the learned potential PET-MAD (89 atoms): 973 s on 16 vCPUs (Intel Xeon).", "a search for a step's saddles with the learned potential PET-MAD (89 atoms): 1,121 s on 16 vCPUs (Intel Xeon).", "rev-vdW-DF2 search for a saddle and its ends in our DFT code, with the learned potential PET-MAD choosing the steps, 2 runs (89 atoms): 280 to 1,122 s each on 16 vCPUs (AMD EPYC, Intel Xeon).", "rev-vdW-DF2 relaxation of a slab in our DFT code (84 atoms): 34 s on 16 vCPUs (Intel Xeon).", "rev-vdW-DF2 single point on a slab in our DFT code, with a search for lower electronic states, 3 runs (84 to 89 atoms): 63 to 272 s each on 16 vCPUs (AMD EPYC, Intel Xeon).", "r²SCAN+rVV10 single point on a slab in our DFT code, with a search for lower electronic states, 2 runs (84 to 89 atoms): 99 to 106 s each on 16 vCPUs (AMD EPYC).", "optB88-vdW single point on a slab in our DFT code, with a search for lower electronic states, 2 runs (84 to 89 atoms): 52 to 56 s each on 16 vCPUs (AMD EPYC, Intel Xeon).", "RPBE single point on a slab in our DFT code, with a search for lower electronic states, 2 runs (84 to 89 atoms): 31 to 38 s each on 16 vCPUs (AMD EPYC, Intel Xeon).", "searches for saddles and their ends with a learned potential, and not DFT (89 atoms): 16 s on one shared H100.", "rev-vdW-DF2 force constants of an adsorbate by finite differences in our DFT code (89 atoms): 331 s on 16 vCPUs (AMD EPYC)."]}